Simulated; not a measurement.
{"formula": "MnC4N6", "space_group": "P4_2/mnm", "property": "effective masses", "method": {"name": "r²SCAN without spin–orbit coupling or phonons, as the bare bands' conductivity masses, averaged over each edge's carriers at 300 K", "program": "The DFT code and BoltzTraP2 26.3.1", "known_error": "We have no test on magnets or on bands as narrow as its electrons' and holes', whose masses depend strongly on the functional, and whose real carriers often hop as small polarons."}, "notes": ["A carrier's mass is the harmonic mean over directions.", "The distance to the next band is the least at one k-point, among the states within 0.1 eV of the edge.", "The moments are held in their order, which a real crystal may have lost at 300 K. Another order, even of nearly the same energy, can halve or double a heavy mass.", "Values are capped at 50 mₑ. A heavier mass is only rough, and the interpolation's noise can make it far too light.", "The remaining notes are on the crystal's structure and ground state.", "r²SCAN can choose the wrong magnetic order, or give one to a crystal that really has none."], "caution": "Some of these results are doubtful; see the notes after them.", "values": {"electron_mass_mₑ": 3.6, "electron_masses_by_direction_mₑ": {"in the ab plane": 11, "along c": 1.5}, "electron_density_of_states_mass_mₑ": 4.4, "effective_density_of_conduction_states_at_300_K_per_cm3": 2.3e+20, "conduction_bottom_at": "Z", "distance_to_the_next_conduction_band_of_its_spin_eV": 0.04, "hole_mass_mₑ": 8.3, "hole_masses_by_direction_mₑ": {"in the ab plane": "over 50", "along c": 2.8}, "hole_density_of_states_mass_mₑ": 14, "effective_density_of_valence_states_at_300_K_per_cm3": 1.4e+21, "valence_top_at": "Γ", "distance_to_the_next_valence_band_of_its_spin_eV": 0.37}, "structure": {"cell": {"a": 6.953, "c": 7.541}, "sites": [["Mn", "2a", 0, 0, 0], ["C", "8j", 0.302, 0.302, 0.1504], ["N", "4f", 0.2372, 0.2372, 0], ["N", "8j", 0.3494, 0.3494, 0.2918]], "relaxed_in": "r²SCAN", "starting_structure": "a calculated one from the Materials Cloud three-dimensional crystals database, as copied in the data set Massive Atomic Diversity"}, "ground_state": {"method": "r²SCAN", "program": "dft", "energy_above_hull_meV_per_atom": 301, "magnetic_order": "antiferromagnetic"}, "notes_on_the_results": {"notes": ["Holes, whose edge lies at Γ: 5100 mₑ in the ab plane and 2.77 along c, with a harmonic mean of 8.29. Their density-of-states mass, with all bands and valleys, is 14.4 mₑ. At the edge's own wavevector, the next band of its spin lies 0.69 eV lower. Among the states within 0.1 eV of the edge, that vertical distance falls to about 0.37 eV.", "The gap of these bands, 2.91 eV, is well under HSE06's, 4.96, so their edges may be other states than the real ones, or have other shapes.", "The remaining notes are on the crystal's structure and ground state.", "Without a U, the gap in r²SCAN of a compound with moments on an open d shell can be several times too narrow."]}, "run_times": {"this_property": ["r²SCAN single point with band energies, 5 runs (22 atoms, 108 k-points, spin-polarised): from 16 s (bands at 36 k-points) to 75 s (bands at 320 k-points) on 16 vCPUs (AMD EPYC), summing to 4.0 min.", "BoltzTraP2, band interpolation and Boltzmann transport (22 atoms, 10 bands, 482 irreducible k-points): 5 s on 4 vCPUs (Intel Xeon).", "Together these used 64 vCPU-minutes."]}}